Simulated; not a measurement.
{"formula": "NaCoZr2F11", "space_group": "C2/m", "property": "magnetic ordering temperature, exchange couplings and magnons", "method": {"name": "r²SCAN+U (U = 2.3 eV on Co) fit to collinear orders' energies, with a classical Monte Carlo", "program": "The DFT code and UppASD 6.0.2", "known_error": "On oxides and fluorides with a U it was mostly too low, and came within a quarter of the measured ordering temperature for 7 of 9 in our first test but only 1 of 11 in a second, where it gave 0.1 to 2 times the measured one, and it was far too high for a ferromagnetic iodide."}, "notes": ["These values belong to the calculated collinear order, which may well not be the real one, and another order would have others.", "The couplings are from the energies of collinear orders, with the relaxed crystal held. 10 runs were made, in cells of up to 30 atoms. The k-meshes have 24 to 30 points.", "They are fitted to E = −Σ J e·e over pairs of unit vectors, so a positive J favours parallel spins. There are 5 couplings, out to 9.0 Å, which take in those of longer bonds. They have as many terms as there are energies, so nothing tests the fit.", "The model leaves out anisotropy, which can hold a collinear order against a small gain.", "The Curie–Weiss temperature is much rougher than an ordering temperature, and can have the wrong sign where couplings compete.", "A coupling's neighbours are the number of such pairs that an atom of its first site has, on average.", "With the same couplings, quantum spins S would have mean-field and Curie–Weiss temperatures (S + 1)/S times as large as these classical ones.", "With a U the couplings and magnons may still be too strong. Classical spins order too low, which can hide that in the temperature.", "The remaining notes are on the crystal's structure and ground state.", "In our tests on five chlorides and bromides, the gap in r²SCAN with a U was up to 1.5 eV too narrow. We have tested no fluoride, whose gap may be several eV too narrow.", "r²SCAN+U can choose the wrong magnetic order, or give one to a crystal that really has none."], "caution": "The crystal's structure or ground state is in some doubt; see the notes after the results.", "values": {"neel_temperature_K": null, "mean_field_temperature_K": 1.8, "curie_weiss_temperature_K": -1.9, "model_keeps_the_order": false, "magnon_bandwidth_meV": null, "mean_spins_with_what_they_induce_μB": {"Co": 3.0}, "chief_couplings": [{"pair": "Co–Co", "distance_Å": 5.67, "neighbours": 4, "spins": "half opposed", "J_meV": -0.01}, {"pair": "Co–Co", "distance_Å": 6.7, "neighbours": 2, "spins": "opposed", "J_meV": -0.23}, {"pair": "Co–Co", "distance_Å": 7.79, "neighbours": 2, "spins": "opposed", "J_meV": 0.0}, {"pair": "Co–Co", "distance_Å": 7.83, "neighbours": 4, "spins": "half opposed", "J_meV": 0.0}, {"pair": "Co–Co", "distance_Å": 9.0, "neighbours": 2, "spins": "parallel", "J_meV": 0.0}]}, "structure": {"cell": {"a": 9.134, "b": 6.704, "c": 7.792, "beta": 116.32}, "sites": [["Na", "2a", 0, 0, 0], ["Co", "2c", 0, 0, 0.5], ["Zr", "4i", 0.4943, 0, 0.7646], ["F", "2d", 0, 0.5, 0.5], ["F", "4g", 0, 0.328, 0], ["F", "4i", 0.2467, 0, 0.6502], ["F", "4i", 0.2672, 0, 0.1078], ["F", "8j", 0.0167, 0.2039, 0.3109]], "relaxed_in": "r²SCAN+U (U = 2.3 eV on Co)", "starting_structure": "a measured one from the Crystallography Open Database"}, "ground_state": {"method": "r²SCAN+U", "program": "dft", "energy_above_hull_meV_per_atom": 6, "magnetic_order": "antiferromagnetic", "kind_of_order_is_decided_in_this_method": false}, "notes_on_the_results": {"notes": ["All of one atom's couplings add up to: Co +0.46 meV. In such a sum each counts as positive where it favours this order. In the model, parallel spins lie 0.48 meV per spin above this order, with the structure held.", "Cooling periodic samples in UppASD finds nothing that counts as another order, but minimising the model's energy in our own scripts finds a coplanar state, such as a spiral, under 0.01 meV per spin below this order. That gain is 0.2% of that state's energy. In that state the Co–Co pairs at 5.67 Å that are parallel in this order have a mean cosine of −0.02, and the Co–Co pairs at 5.67 Å that are opposed in this order have a mean cosine of −0.02.", "In a classical Monte Carlo (UppASD) a sample that wasn't shaped for the lower state orders at 0.08 K, against 1.8 K in mean field. Since that state isn't the collinear order that was calculated, only the mean-field figure, which is nearly the same for both, is given as a value. Its couplings of over a twentieth of the strongest join the spins only into chains. The Monte Carlo's figure then rests on what little holds the order together, and on the shape of the sample that was simulated, so it isn't given as a value. Whether and where the real crystal orders would also depend on quantum fluctuations and on the anisotropy, which is left out.", "The remaining notes are on the crystal's structure and ground state.", "The magnetic order is undecided, since the lowest states are too close to rank with confidence.", "The gap depends on the order: in r²SCAN+U and on the same k-points, another state, with a net moment of 3.0 μB per formula unit, has a gap that is 0.06 eV narrower."]}, "run_times": {"this_property": ["r²SCAN+U single point, 10 runs (30 atoms, spin-polarised): from 11 s to 16 s (both of those: 24 k-points) on 16 vCPUs (AMD EPYC), summing to 2.3 min.", "UppASD, classical Heisenberg Monte Carlo temperature scan with the model's ground state and spin waves (2 spins and 14 couplings per cell, supercells of some thousands of spins): 46 s on 16 vCPUs (AMD EPYC).", "Together these used 49 vCPU-minutes."]}}